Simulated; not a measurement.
{"material": "amorphous Sc₀.₇Hf₀.₃O₁.₆₅ on GaN", "family": "amorphous insulators on GaN and silicon carbide", "design": {"channel": "GaN", "host": "Sc", "guest": "Hf", "share": 0.3, "nitrogen": 0}, "what": "one cell of amorphous Sc₀.₇Hf₀.₃O₁.₆₅", "formula": "Hf12Sc28O66", "method": "Quenched from the melt with the learned potential PET-MAD, which also gave the vibrations, and relaxed with its cell in r²SCAN (our DFT code). The gap with vibrations is from one snapshot, so its difference from the gap at rest is noisy. A gap is at Γ. It passes over one filled level for every 20 anions, and up to as many empty ones that are spread over fewer than ten atoms. Our DFT code is version 0.2.0, and VASP is version 6.6.1, in our patched build r10. PET-MAD gives forces in two ways, as the gradient of its energy and by a quicker direct prediction, which needn't agree with it. This cell was quenched with the gradient, and the glasses in the method's own check against measurements with the direct forces. The optical permittivity is from r²SCAN in VASP.", "check_against_measurements": {"summary": "Barriers for holes were compared with 18 photoemission values from three groups, mostly of simple oxides on GaN. A change of insulator within one group's values was 0.63 eV off, against 1.03 eV for predicting no change, but among the metal oxides alone it was hardly better than predicting no change. Barriers for electrons failed the same check (1.6 eV off, no better than no change), and oxynitrides, the interface's own dipole and the other properties are unchecked.", "properties": {"barrier for holes": {"bar": "missed, with an error in a change of 0.63 eV, where 0.5 was allowed and predicting no change gives 1.03", "least_change_taken_as_resolved": "0.65 eV"}}, "failed": {"barrier for electrons": "an error in a change of 1.63 eV, against a bar of 0.50 and 1.60 for predicting no change"}}, "known_limit": "Against 12 measured cases on GaN and SiC, ten of this method's conduction edges were within about 0.8 eV, as often high as low. MgO's was about 3 eV too low, and that of an oxide of Al and Ti 1.5 eV too high. So a change in the barrier for electrons between insulators was no better than predicting none.", "caveats": ["By our own rule, a cell is partly crystallised if its cations' strongest Bragg peak is over half a perfect crystal's. Glassy ones have 0.15 to 0.4 of it, and some lie between.", "The hybrid's gaps of these glasses can miss those of real films by about 2 eV either way. Silica's is 9.9 eV against a measured 8.9 (Afanas'ev and Stesmans, 2000), and MgO's barriers on GaN are 2.3 eV for holes and 0.1 for electrons, against a measured 1.2 and 2.8 (Supardan and colleagues, 2019)."], "quench_ps": 14.4, "partly_crystallised": false, "density_g_cm3": 5.848, "optical_permittivity_zz": 4.404, "gap_ev": {"r2scan": 4.289, "hse06": 5.478, "dielectric_dependent_pbe0": 6.018, "dielectric_dependent_pbe0_with_vibrations": 5.453}, "cations": {"Hf": {"anions_around": 6.75, "median_bond_angstrom": 2.14}, "Sc": {"anions_around": 6.214, "median_bond_angstrom": 2.117}}, "largest_force_left_ev_angstrom": 0.04, "structure_from_learned_potential": {"lattice_angstrom": [[10.958, 0.0, 0.0], [0.0, 10.958, 0.0], [0.0, 0.0, 10.958]], "sites_fractional": [["Sc", 0.509, 0.779, 0.4611], ["Sc", 0.8403, 0.4491, 0.6184], ["Hf", 0.5841, 0.0523, 0.0209], ["Sc", 0.0637, 0.1672, 0.8711], ["O", 0.2263, 0.5477, 0.658], ["Sc", 0.3431, 0.2165, 0.0228], ["Sc", 0.6466, 0.8771, 0.7369], ["Sc", 0.1197, 0.468, 0.8109], ["O", 0.7362, 0.9886, 0.1279], ["O", 0.1613, 0.0374, 0.7546], ["O", 0.1206, 0.8981, 0.324], ["Sc", 0.6392, 0.3196, 0.1493], ["O", 0.7911, 0.6329, 0.9515], ["Sc", 0.3268, 0.6849, 0.7478], ["O", 0.0106, 0.2013, 0.5211], ["O", 0.9665, 0.0153, 0.8691], ["O", 0.3327, 0.6544, 0.1295], ["O", 0.9423, 0.7581, 0.6324], ["O", 0.6204, 0.6881, 0.3304], ["Sc", 0.9331, 0.6341, 0.0603], ["O", 0.2683, 0.3577, 0.118], ["Hf", 0.6315, 0.5515, 0.9502], ["O", 0.077, 0.385, 0.2653], ["O", 0.6365, 0.4537, 0.2718], ["O", 0.2339, 0.3439, 0.4792], ["Sc", 0.5345, 0.0907, 0.6009], ["Sc", 0.8211, 0.8467, 0.516], ["Sc", 0.9533, 0.836, 0.2544], ["O", 0.0221, 0.7658, 0.9102], ["Hf", 0.4637, 0.3165, 0.7594], ["Hf", 0.4578, 0.0331, 0.3027], ["O", 0.5818, 0.1471, 0.2044], ["O", 0.3801, 0.4323, 0.3174], ["O", 0.6209, 0.9362, 0.3547], ["O", 0.5037, 0.6483, 0.8503], ["O", 0.6918, 0.5003, 0.5196], ["Hf", 0.2549, 0.758, 0.2845], ["O", 0.161, 0.64, 0.4138], ["O", 0.8813, 0.5256, 0.1983], ["Sc", 0.5881, 0.5694, 0.6515], ["Hf", 0.1517, 0.0313, 0.1598], ["O", 0.9922, 0.9643, 0.1089], ["O", 0.08, 0.6934, 0.1782], ["O", 0.4808, 0.1379, 0.4408], ["Hf", 0.4968, 0.5672, 0.2374], ["Hf", 0.0657, 0.0344, 0.4446], ["O", 0.2467, 0.8763, 0.1259], ["Sc", 0.6597, 0.8238, 0.199], ["O", 0.8786, 0.9644, 0.3673], ["O", 0.454, 0.4294, 0.6208], ["Sc", 0.878, 0.6707, 0.7931], ["O", 0.9892, 0.5369, 0.7029], ["O", 0.3406, 0.3522, 0.8917], ["O", 0.0819, 0.1486, 0.2937], ["O", 0.177, 0.788, 0.6814], ["Sc", 0.0916, 0.6538, 0.5879], ["Sc", 0.3358, 0.5081, 0.4984], ["O", 0.8294, 0.2886, 0.7075], ["O", 0.4734, 0.9332, 0.6762], ["O", 0.7122, 0.0007, 0.613], ["O", 0.7848, 0.1981, 0.4404], ["O", 0.2368, 0.5956, 0.8979], ["O", 0.1241, 0.2964, 0.7569], ["Sc", 0.1851, 0.747, 0.0007], ["O", 0.594, 0.8895, 0.9189], ["Sc", 0.0257, 0.5543, 0.3139], ["Hf", 0.2459, 0.3062, 0.2955], ["O", 0.019, 0.489, 0.9765], ["O", 0.8167, 0.8472, 0.8139], ["O", 0.5061, 0.4637, 0.0719], ["O", 0.9191, 0.4597, 0.4421], ["O", 0.314, 0.8243, 0.8842], ["Sc", 0.2029, 0.2142, 0.6071], ["O", 0.3176, 0.1378, 0.2162], ["Hf", 0.7345, 0.2634, 0.8687], ["Hf", 0.8489, 0.9338, 0.9828], ["O", 0.2227, 0.0649, 0.5072], ["Sc", 0.9206, 0.3635, 0.0818], ["O", 0.3719, 0.8809, 0.3661], ["Sc", 0.3296, 0.4912, 0.0194], ["O", 0.6061, 0.417, 0.8222], ["O", 0.6621, 0.7621, 0.5863], ["O", 0.7511, 0.5663, 0.7327], ["Sc", 0.7594, 0.5577, 0.3627], ["O", 0.3711, 0.1689, 0.6909], ["O", 0.8338, 0.7864, 0.1228], ["Sc", 0.9409, 0.2857, 0.3665], ["O", 0.7377, 0.0814, 0.9155], ["O", 0.3929, 0.6547, 0.3674], ["O", 0.5034, 0.9173, 0.1383], ["O", 0.9154, 0.2518, 0.9398], ["Sc", 0.4619, 0.7949, 0.9987], ["O", 0.5634, 0.2354, 0.9879], ["O", 0.8249, 0.2527, 0.2106], ["Hf", 0.0335, 0.8963, 0.7441], ["O", 0.8854, 0.7123, 0.3823], ["O", 0.4349, 0.6681, 0.5943], ["Sc", 0.745, 0.0878, 0.296], ["O", 0.5809, 0.6819, 0.0946], ["O", 0.1721, 0.1413, 0.0147], ["O", 0.9585, 0.9811, 0.5945], ["Sc", 0.337, 0.9957, 0.7874], ["O", 0.4078, 0.0615, 0.9427], ["O", 0.7445, 0.3951, 0.0136], ["Sc", 0.8402, 0.1393, 0.5985], ["O", 0.6059, 0.2001, 0.7313]]}, "structure_after_r2scan": {"lattice_angstrom": [[10.93, 0.32, -0.012], [0.32, 10.953, 0.246], [-0.012, 0.246, 10.586]], "sites_fractional": [["Sc", 0.5079, 0.8051, 0.4877], ["Sc", 0.9214, 0.397, 0.6238], ["Hf", 0.5649, 0.0572, 0.0012], ["Sc", 0.0173, 0.1896, 0.8579], ["O", 0.2191, 0.5747, 0.6653], ["Sc", 0.2923, 0.2355, 0.0223], ["Sc", 0.6221, 0.8573, 0.7392], ["Sc", 0.132, 0.4779, 0.8224], ["O", 0.7317, 0.9815, 0.1061], ["O", 0.1756, 0.0405, 0.6716], ["O", 0.1236, 0.8756, 0.3194], ["Sc", 0.6371, 0.3247, 0.1718], ["O", 0.8174, 0.5862, 0.9423], ["Sc", 0.3206, 0.6871, 0.766], ["O", 0.9974, 0.2205, 0.5513], ["O", 0.9571, 0.024, 0.8124], ["O", 0.3628, 0.6554, 0.1577], ["O", 0.9403, 0.7759, 0.6506], ["O", 0.6466, 0.6911, 0.3408], ["Sc", 0.9559, 0.6153, 0.0482], ["O", 0.2939, 0.3698, 0.1523], ["Hf", 0.6372, 0.5553, 0.9572], ["O", 0.0581, 0.3259, 0.2424], ["O", 0.6682, 0.4526, 0.3003], ["O", 0.2202, 0.3758, 0.4686], ["Sc", 0.584, 0.1026, 0.5523], ["Sc", 0.8184, 0.8546, 0.5133], ["Sc", 0.9665, 0.8039, 0.2553], ["O", 0.0016, 0.7775, 0.8914], ["Hf", 0.4631, 0.3141, 0.7686], ["Hf", 0.4494, 0.0312, 0.2913], ["O", 0.5756, 0.1452, 0.1841], ["O", 0.4204, 0.4374, 0.3515], ["O", 0.5989, 0.9648, 0.3908], ["O", 0.4447, 0.6359, 0.9125], ["O", 0.759, 0.5029, 0.5738], ["Hf", 0.2664, 0.7484, 0.2925], ["O", 0.179, 0.6172, 0.4009], ["O", 0.905, 0.522, 0.2035], ["Sc", 0.6002, 0.5603, 0.6555], ["Hf", 0.1418, 0.0307, 0.1625], ["O", 0.0206, 0.9315, 0.0783], ["O", 0.0985, 0.6807, 0.1657], ["O", 0.4634, 0.1797, 0.4021], ["Hf", 0.5238, 0.5727, 0.2634], ["Hf", 0.1378, 0.9895, 0.4689], ["O", 0.2643, 0.8762, 0.1177], ["Sc", 0.6877, 0.8173, 0.1984], ["O", 0.8245, 0.9057, 0.325], ["O", 0.4525, 0.4484, 0.6341], ["Sc", 0.8439, 0.6771, 0.7797], ["O", 0.9825, 0.5451, 0.7069], ["O", 0.3184, 0.3822, 0.891], ["O", 0.0375, 0.0844, 0.31], ["O", 0.164, 0.8168, 0.5795], ["Sc", 0.0665, 0.6609, 0.5598], ["Sc", 0.3297, 0.5207, 0.5033], ["O", 0.8539, 0.2642, 0.7387], ["O", 0.4804, 0.961, 0.6309], ["O", 0.727, 0.9815, 0.6297], ["O", 0.7666, 0.1528, 0.4572], ["O", 0.2082, 0.6178, 0.9263], ["O", 0.1001, 0.3168, 0.7474], ["Sc", 0.1535, 0.7836, 0.001], ["O", 0.5098, 0.9055, 0.8902], ["Sc", 0.0651, 0.4944, 0.3036], ["Hf", 0.316, 0.2884, 0.3321], ["O", 0.031, 0.4476, 0.9819], ["O", 0.7732, 0.8393, 0.8493], ["O", 0.5207, 0.4682, 0.0978], ["O", 0.9494, 0.4356, 0.4368], ["O", 0.2401, 0.8526, 0.8331], ["Sc", 0.1884, 0.2296, 0.6003], ["O", 0.3031, 0.1294, 0.1988], ["Hf", 0.7254, 0.2624, 0.8758], ["Hf", 0.8563, 0.9356, 0.9672], ["O", 0.2316, 0.1389, 0.4404], ["Sc", 0.9215, 0.3479, 0.0994], ["O", 0.3518, 0.8975, 0.3772], ["Sc", 0.3424, 0.5122, 0.0304], ["O", 0.6171, 0.4309, 0.8134], ["O", 0.6761, 0.7608, 0.5764], ["O", 0.6549, 0.6624, 0.793], ["Sc", 0.7947, 0.5526, 0.3878], ["O", 0.3546, 0.1968, 0.6893], ["O", 0.8506, 0.772, 0.1111], ["Sc", 0.9464, 0.242, 0.3685], ["O", 0.716, 0.0749, 0.8927], ["O", 0.4148, 0.667, 0.398], ["O", 0.5113, 0.9186, 0.1466], ["O", 0.8876, 0.2123, 0.979], ["Sc", 0.4451, 0.7912, 0.0298], ["O", 0.5505, 0.2441, 0.953], ["O", 0.8121, 0.2395, 0.2268], ["Hf", 0.0642, 0.89, 0.7289], ["O", 0.9275, 0.6922, 0.4129], ["O", 0.4533, 0.7033, 0.64], ["Sc", 0.7404, 0.0747, 0.2846], ["O", 0.6008, 0.6905, 0.0951], ["O", 0.1338, 0.1532, 0.0107], ["O", 0.9724, 0.9784, 0.5533], ["Sc", 0.3519, 0.0155, 0.7659], ["O", 0.3819, 0.0981, 0.933], ["O", 0.7366, 0.3866, 0.026], ["Sc", 0.8542, 0.1116, 0.6242], ["O", 0.6082, 0.2131, 0.6993]]}, "run_times": ["r²SCAN and HSE06 on the channel's crystal in our DFT code (4 atoms): 11 s on 16 vCPUs (Intel Xeon).", "melt and quench of the insulator on the channel with PET-MAD, 10 runs (283 atoms): 889 to 1,781 s each on 16 vCPUs (AMD EPYC, Intel Xeon).", "r²SCAN relaxation of the stack in our DFT code, 10 runs (373 atoms): 397 to 949 s each on 16 vCPUs (AMD EPYC, Intel Xeon).", "melt, quench and vibrations of the glass with PET-MAD, on its energy's gradient, 6 runs (106 atoms): 1,701 to 3,241 s each on 4 vCPUs (AMD EPYC, Intel Xeon).", "r²SCAN relaxation of the glass in our DFT code, 6 runs (106 atoms): 97 to 909 s each on 16 vCPUs (AMD EPYC, Intel Xeon).", "levels of the glass in our DFT code, once with HSE06 and twice with dielectric-dependent PBE0, 6 runs (106 atoms): 314 to 906 s each on 16 vCPUs (AMD EPYC, Intel Xeon)."]}